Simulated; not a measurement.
{"property": "XPS core-level shifts at a defect", "host": "rutile TiO₂", "formula": "TiO2", "space_group": "P4_2/mnm", "defect": "Mo on a site of Ti", "symbol": "Mo_Ti(+2)", "charge": 2, "series": ["Core-level shifts of the host's atoms around a guest on a site of Ti in rutile TiO₂"], "method": "Every value is calculated by DFT, and not measured, in the plane-wave PAW program VASP 6.6.1. The cell has 144 sites, on a lattice from r²SCAN in our DFT code, with one mean-value k-point, a cutoff of 410 eV and the PAW files Mo_sv, O and Ti_sv. The start is the lowest state of this charge in an earlier search of many sites, shapes and spins, in r²SCAN and HSE06. Its relaxation is in the meta-GGA r²SCAN, as a closed shell. That state's bonds, charges and core levels are used to choose at most three atoms, within 5.5 Å of the defect. On that structure, r²SCAN, the screened hybrid HSE06 and the GGA PBEsol give each one's binding energy as the difference of two total energies (ΔSCF), without and with a whole core hole. Its electron leaves the cell, the valence electrons relax, and the atoms and the other core electrons are held. The hole has no spin, and there is no spin–orbit coupling. Such an energy holds a constant of the PAW file, so only its shift is given, from a reference in the same supercell. Our own code aligns each cell with the perfect one by its far atoms' core levels, and takes out the potential of a charged defect's images, as Kumagai and Oba's point charges (Phys. Rev. B 89, 195205) in the crystal's calculated static permittivity. Bader charges are from critic2, with the smooth valence density summed in the whole density's basins, so they can differ from all-electron ones. The warm-ups start from neutral atoms' density, which in a charged cell draws a harmless warning from VASP's mixer (BRMIX).", "definitions": "A positive shift is to a higher binding energy. It's that between two peaks of one sample, with one Fermi level, in the limit of few defects. A defect that moves the Fermi level also moves all the peaks together, which isn't counted. A charged defect's own potential is counted, with no screening by free carriers or by a nearby defect of the other sign. The initial-state part is from the Kohn–Sham core level in the ground state, and the screening part is the rest, which is negative where the electrons screen the hole better than at the reference. The final state is the one that an SCF with a closed shell reached, and there are no satellites, widths or intensities. Few atoms lie beside a dilute defect, so a shift doesn't show that its peak could be seen. A small v is a vacancy.", "lab_check": "This method missed its lab check, whose mark was a mean miss of 25%. On 36 shifts of a host's atom with one or two known bonds changed, r²SCAN's mean miss was 0.63 eV, or 56% of the measured shifts' mean size (59% in HSE06 and 52% in PBEsol). Of the 34 that were measured at 0.3 eV or more, it gave 33 the right sign and 1 almost no shift, but it gave the smaller shift of Si–H in silicon the wrong sign. All are lines of O, C, Si, Ge or As, so no metal's line was checked, and none was measured at a lone defect in a bulk crystal. They are of the same bond at a surface, at an interface or in a film, where its strain, screening and charge differ. Our shift was too large in 13 of the 14 where our defect was charged (mostly O–H), and too small in 15 of the 22 where it was neutral. On 6 shifts between two forms of a guest, mostly in heavily doped or implanted samples, r²SCAN's mean miss was 2.55 eV (89%), with every sign right. Most of that miss is from two shifts in SiO₂ between forms of opposite charge, which it made about 2.5 times too large.", "known_error": "In our tests in r²SCAN, a cell about twice as large moved 35 shifts at 16 charged defects by a mean 0.02 eV (1.5% of their mean size) and at most 0.08, and 12 shifts at 6 neutral ones by a mean 0.04 eV (6%) and at most 0.15, at a deep defect in silicon. A cutoff of 600 eV with harder PAW files for the light elements moved 20 shifts by a mean 0.01 eV (0.7%). Like atoms' core levels in the perfect cells differ by up to 0.04 eV, and mostly by under 0.01, so a shift of under 0.1 eV means little. Searching 47 defects again, with three times the random moves, found a state that was over 0.1 eV lower at 5 of their 154 stable charges (3%), all in oxides.", "notes": ["Mo's own line isn't given, as this defect is the reference for Mo's other forms in this crystal."], "lines": [{"line": "O 1s", "atom": "O2", "which": "the O whose bonds the defect changes most, or one of several such, which is on or near a site of its own, 1.8 Å from the nearest part of the defect", "neighbours_in_r²SCAN": "1 Mo at 1.84 Å and 2 Ti at 2.10 to 2.12 Å", "Bader_charge_in_r²SCAN_e": -1.08, "against": "the line of O in the perfect crystal", "shift_eV": {"r²SCAN": 0.58, "HSE06": 0.66, "PBEsol": 0.52}, "agreement_between_methods": "The three methods agree on the sign. They span 0.14 eV, or 24% of their mean size.", "parts_in_r²SCAN_eV": {"initial_state": 0.74, "screening": -0.16}, "alignment_and_images_included_in_r²SCAN_eV": 0.01, "reference_sites_in_r²SCAN": [{"neighbours": "3 Ti at 1.95 to 1.98 Å", "Bader_charge_e": -1.17}]}, {"line": "Ti 2p", "atom": "Ti17", "which": "of the Ti at and around the defect, the one with the largest initial-state shift, which is on or near a site of its own, 3.6 Å from the nearest part of the defect", "neighbours_in_r²SCAN": "6 O at 1.87 to 2.12 Å", "Bader_charge_in_r²SCAN_e": 2.33, "against": "the line of Ti in the perfect crystal", "shift_eV": {"r²SCAN": -0.07, "HSE06": -0.09, "PBEsol": -0.08}, "agreement_between_methods": "The three methods agree that it's within 0.1 eV of zero. They span 0.02 eV.", "parts_in_r²SCAN_eV": {"initial_state": -0.11, "screening": 0.04}, "alignment_and_images_included_in_r²SCAN_eV": 0.01, "reference_sites_in_r²SCAN": [{"neighbours": "6 O at 1.95 to 1.98 Å", "Bader_charge_e": 2.34}]}], "structure_in_r²SCAN": {"shape": "One Mo lies on a 6-fold site of Ti, with 6 O at 1.84 to 2.04 Å.", "largest_force_eV_per_Å": 0.03, "triplet_above_the_closed_shell_at_this_structure_and_k_point_eV": 2.16, "nearest_and_most_shifted_atoms": {"columns": "atom, x, y and z (Å from the defect's middle), Bader charge (e), and initial-state shift (eV; O 1s and Ti 2p) from its own site in the perfect crystal, or for one of the defect's own atoms from its reference", "rows": ["Mo1 0.000 0.000 0.000 +2.87 –", "O2 -0.895 -0.761 -1.416 -1.08 +0.74", "O3 -0.894 -0.760 1.418 -1.08 +0.74", "O4 1.371 -1.255 0.000 -1.10 +0.61", "O5 0.889 1.021 -1.413 -1.14 +0.31", "O6 0.889 1.022 1.414 -1.14 +0.31", "O7 -1.384 1.501 0.001 -1.15 +0.14", "Ti8 0.059 0.171 -3.037 +2.33 +0.04", "Ti9 0.061 0.173 3.037 +2.33 +0.04", "O10 -1.410 -3.069 0.000 -1.17 -0.08", "O11 -3.200 -1.276 0.000 -1.16 -0.07", "O12 1.404 -1.259 2.934 -1.16 +0.00", "O13 1.403 -1.261 -2.934 -1.16 +0.00", "O14 3.201 1.538 0.000 -1.16 -0.07", "O15 -1.378 1.521 2.946 -1.16 +0.00", "O16 -1.377 1.521 -2.946 -1.16 +0.00", "Ti17 -2.394 -2.259 1.480 +2.33 -0.11", "O18 0.907 1.033 -4.435 -1.14 +0.13", "O19 0.907 1.034 4.436 -1.14 +0.13"]}, "primitive_cell_Å": ["0.0000 0.0000 2.9532", "4.5962 0.0000 0.0000", "0.0000 4.5962 0.0000"], "supercell_matrix": [[3, 0, 2], [-3, 2, 0], [-3, 0, 2]], "nearest_image_Å": 12.8}, "run_times": ["r²SCAN relaxation in VASP, with core levels and a triplet's single point (144 atoms): 1,644 s on 16 vCPUs (AMD EPYC).", "r²SCAN relaxation of the perfect cell in VASP, with core levels and Bader charges (144 atoms): 364 s on 16 vCPUs (AMD EPYC).", "r²SCAN single point in VASP, and its Bader charges in critic2, 2 runs (144 atoms): 256 to 409 s each on 16 vCPUs (AMD EPYC, Intel Xeon).", "r²SCAN single points without a core hole and with each, in VASP, from a semilocal warm-up, 3 runs (144 atoms): 408 to 1,133 s each on 16 vCPUs (AMD EPYC, Intel Xeon).", "HSE06 single point without a core hole, in VASP, from a semilocal warm-up, 2 runs (144 atoms): 1,657 to 2,143 s each on 16 vCPUs (AMD EPYC).", "HSE06 single point with a core hole, in VASP, from a semilocal warm-up, 4 runs (144 atoms): 1,913 to 4,430 s each on 16 vCPUs (AMD EPYC, Intel Xeon).", "PBEsol single points without a core hole and with each, in VASP, from a semilocal warm-up, 3 runs (144 atoms): 265 to 583 s each on 16 vCPUs (AMD EPYC).", "PBEsol single point without a core hole, in VASP, from a semilocal warm-up (144 atoms): 177 s on 16 vCPUs (AMD EPYC)."]}